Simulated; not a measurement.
{"formula": "KTaB2O6", "space_group": "Pmn2_1", "property": "quasiparticle band gap", "method": {"name": "G₀W₀ from r²SCAN, without phonons or spin–orbit coupling, but for the values that name the coupling", "program": "dft", "known_error": "In our tests on 47 oxides of early transition metals, G₀W₀ from r²SCAN was nearly always too wide: by 0.3 eV on average against ten band gaps, and by 1.2 against 37 edges of absorption. With Ti, V or Cr that is probably partly because our basis is incomplete."}, "notes": ["For the gap with spin–orbit coupling, each band edge is moved as the coupling moves it in r²SCAN.", "Excitons absorb light below this gap: by some tens of meV in a covalent semiconductor, by up to several tenths of an eV in an oxide, and by 1 to 4 eV where molecular ions or separate groups, such as NO₂⁻ or VO₄³⁻, hold them.", "The DFT code gives the quasiparticle levels, and our own scripts extrapolate them in plane waves and k-points and interpolate them onto a denser mesh of k-points.", "Coordinates of k are in the reciprocal axes of the conventional cell."], "caution": "Some of these results are doubtful; see the notes after them.", "values": {"band_gap_eV": 6.38, "gap_type": "indirect", "valence_top_at": "zone-boundary point k = (0.5, 0.5, 0.5)", "conduction_bottom_at": "Γ", "least_direct_gap_eV": 6.72, "least_direct_gap_at": "Γ", "numerical_error_eV": 0.08, "quasiparticle_weight_at_valence_top": 0.77, "quasiparticle_weight_at_conduction_bottom": 0.82, "gap_between_the_same_states_in_r²SCAN_eV": 4.26, "gap_between_the_same_states_with_bare_exchange_eV": 14.4, "band_gap_with_spin_orbit_eV": 6.31, "valence_top_with_spin_orbit_at": "zone-boundary point k = (0, 0.5, 0)", "least_direct_gap_with_spin_orbit_eV": 6.66}, "structure": {"cell": {"a": 7.429, "b": 3.91, "c": 9.285}, "sites": [["K", "2a", 0, 0.0279, 0], ["Ta", "2a", 0, 0.3125, 0.3923], ["B", "4b", 0.1661, 0.5156, 0.6808], ["O", "2a", 0, 0.5433, 0.7513], ["O", "2a", 0, 0.8414, 0.3929], ["O", "4b", 0.1833, 0.3617, 0.5509], ["O", "4b", 0.191, 0.3407, 0.2478]], "relaxed_in": "r²SCAN", "starting_structure": "a calculated one from the Materials Project"}, "ground_state": {"method": "r²SCAN", "program": "dft", "energy_above_hull_meV_per_atom": 13, "band_gap_eV": 4.25, "band_gap_with_spin_orbit_eV": 4.18, "magnetic_order": "none"}, "notes_on_the_results": {"notes": ["In r²SCAN the valence-band top is at the zone-boundary point k = (0, 0.5, 0), where G₀W₀'s band is too near its own top to tell which is higher.", "On 20 k-points, with the screening and the empty bands cut off at 100 eV, G₀W₀'s gap is an unconverged 6.03 eV. Extrapolating the mesh, from 8 and 20 points, changes that by −0.01 eV. Extrapolating the basis, by runs with harder PAW files and cutoffs of up to 260 eV on a coarser mesh, and by a remainder that is fitted to higher cutoffs in small cells, changes it by +0.36 eV. The numerical error is about ±0.08 eV, mostly from the basis."]}, "run_times": {"this_property": ["G₀W₀@r²SCAN quasiparticle energies with their ground state, 4 runs (20 atoms): from 13 s (2 k-points, 676 bands, 100 eV screening cutoff) to 88 s (8 k-points, 676 bands, 100 eV screening cutoff) on 4 vCPUs (Intel Xeon), summing to 3.5 min.", "G₀W₀@r²SCAN quasiparticle energies with their ground state, 2 runs (20 atoms): 28 s (20 k-points, 676 bands, 100 eV screening cutoff) and 51 s (2 k-points, 2,645 bands, 260 eV screening cutoff) on 16 vCPUs.", "r²SCAN single point with band energies, 2 runs (20 atoms, 40 k-points): 16 s (bands at 1 k-point) and 18 s (bands at 7 k-points) on 4 vCPUs (Intel Xeon).", "r²SCAN+SOC single point with band energies (20 atoms, 40 k-points, with a search for the band edges over many further k-points): 14 s on 16 vCPUs (AMD EPYC).", "Together these used 41 vCPU-minutes."]}}